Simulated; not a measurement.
{"formula": "SrSn4(PO4)6", "space_group": "R-3", "property": "Mössbauer parameters", "of": {"nucleus": "119Sn"}, "method": {"name": "r²SCAN", "program": "dft", "known_error": "In our tests its isomer shifts missed 27 measured ones by 0.12 mm/s on average, and its splittings were typically a quarter off, and too large for tin(II)."}, "notes": ["The parameters are for atoms at rest. Velocities are for the γ ray of 23.87 keV. The splitting has the sign of eQVzz, for the excited level's tabulated quadrupole moment Q of −132 mb (Stone, IAEA, INDC(NDS)-0833, 2021). A site's number counts its element's sites in the structure's order.", "The isomer shift is against CaSnO₃ or SnO₂, from the density at the nucleus by a straight line that is fitted to the measured shifts of 27 sites. How well it ranks similar crystals hasn't been tested.", "Spin–orbit coupling is left out, which can move the gradients at and beside Sn. In our tests it moved some heavy elements' by next to nothing, and Bi's in Bi₂Se₃ by over half.", "The remaining notes are on the crystal's structure and ground state.", "The gap in r²SCAN is typically 20 to 30% too narrow, by our tests."], "values": {"sites": {"Sn1": {"isomer_shift_mm_per_s": -0.3, "quadrupole_splitting_mm_per_s": 0.25, "Vzz_1e21_V_per_m2": -3.02, "asymmetry": 0, "Vzz_axis": "along c"}, "Sn2": {"isomer_shift_mm_per_s": -0.27, "quadrupole_splitting_mm_per_s": -0.01, "Vzz_1e21_V_per_m2": 0.072, "asymmetry": 0, "Vzz_axis": "along c"}}, "mean_isomer_shift_mm_per_s": -0.28}, "structure": {"cell": {"a": 8.338, "c": 23.307}, "sites": [["Sr", "3a", 0, 0, 0], ["Sn", "6c", 0, 0, 0.1481], ["Sn", "6c", 0, 0, 0.3493], ["P", "18f", 0.0011, 0.2901, 0.7488], ["O", "18f", 0.009, 0.8023, 0.194], ["O", "18f", 0.0349, 0.2001, 0.0889], ["O", "18f", 0.0846, 0.2255, 0.3994], ["O", "18f", 0.0895, 0.2326, 0.7007]], "relaxed_in": "r²SCAN", "starting_structure": "a guess, made by putting other elements into another crystal's structure, and relaxing or resizing it with learned potentials"}, "ground_state": {"method": "r²SCAN", "program": "dft", "energy_above_hull_meV_per_atom": 0, "magnetic_order": "none"}, "notes_on_the_results": {"notes": ["By Löwdin's projections, Sn1's valence shell holds 0.73 s and 1.37 p electrons, of which the p orbital along the axis of Vzz holds 0.47 electrons, and the two across it 0.45 each on average; Sn2's valence shell holds 0.74 s and 1.37 p electrons, of which the p orbital along the axis of Vzz holds 0.46 electrons, and the two across it 0.46 each on average. These counts move charge from anions to cations, so they compare only between sites with like neighbours, and to about 0.03 electron. In our tests an imbalance of under 0.2 electron followed the gradient poorly. In a few test crystals an s electron was worth about +3.6 mm/s of shift, and a p electron −0.4."]}, "run_times": {"this_property": ["r²SCAN single point with electric field gradients (35 atoms, 98 k-points): 11 s on 16 vCPUs (AMD EPYC).", "r²SCAN single point (35 atoms, 98 k-points): 28 s on 16 vCPUs (AMD EPYC).", "Together these used 10 vCPU-minutes."]}}